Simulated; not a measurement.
{"formula": "Li2HgZrF8", "space_group": "I-4", "property": "effective masses", "method": {"name": "r²SCAN without spin–orbit coupling or phonons, as the bare bands' conductivity masses, averaged over each edge's carriers at 300 K", "program": "The DFT code and BoltzTraP2 26.3.1", "known_error": "We have no test on bands as narrow as its holes', whose masses depend strongly on the functional, and whose real carriers often hop as small polarons, while in our tests the electrons' masses of 12 semiconductors were 8% off HSE06's."}, "notes": ["A carrier's mass is the harmonic mean over directions.", "The distance to the next band is the least at one k-point, among the states within 0.1 eV of the edge.", "Spin–orbit coupling on its heavy atoms can change the masses markedly.", "Coordinates of k are in the reciprocal axes of the conventional cell.", "The remaining notes are on the crystal's structure and ground state.", "The gap of a halide in r²SCAN is typically 25 to 35% too narrow, by our tests.", "With spin–orbit coupling a gap in r²SCAN is usually too narrow, so it needn't be nearer the real one than the gap without."], "structure": {"cell": {"a": 5.114, "c": 10.727}, "sites": [["Li", "2a", 0, 0, 0], ["Li", "2c", 0, 0.5, 0.25], ["Hg", "2b", 0, 0, 0.5], ["Zr", "2d", 0, 0.5, 0.75], ["F", "8g", 0.1448, 0.2857, 0.9103], ["F", "8g", 0.1866, 0.7834, 0.3177]], "relaxed_in": "r²SCAN", "starting_structure": "a calculated one, made by putting other elements into a structure from the Materials Project or the Crystallography Open Database and relaxing it with the learned potential PET-OMat"}, "values": {"electron_mass_mₑ": 1.1, "electron_masses_by_direction_mₑ": {"in the ab plane": 1.1, "along c": 1.2}, "electron_density_of_states_mass_mₑ": 1.0, "effective_density_of_conduction_states_at_300_K_per_cm3": 2.7e+19, "conduction_bottom_at": "Γ", "distance_to_the_next_conduction_band_eV": 1.82, "hole_mass_mₑ": 20, "hole_masses_by_direction_mₑ": {"in the ab plane": 16, "along c": 41}, "hole_density_of_states_mass_mₑ": 30, "effective_density_of_valence_states_at_300_K_per_cm3": 4.1e+21, "valence_top_at": "near k = (0.22, 0.39, 0.11)", "distance_to_the_next_valence_band_eV": 0.12}, "ground_state": {"method": "r²SCAN", "program": "dft", "energy_above_hull_meV_per_atom": 0, "magnetic_order": "none"}, "run_times": {"this_property": ["r²SCAN single point with band energies, 3 runs (12 atoms, 75 k-points): from 9 s (bands at 1 k-point) to 21 s (bands at 67 k-points) on 4 vCPUs (Intel Xeon), summing to 49 s.", "r²SCAN single point with band energies, 3 runs (12 atoms, 75 k-points): from 11 s to 15 s (both of those: bands at 320 k-points) on 16 vCPUs, summing to 41 s.", "BoltzTraP2, band interpolation and Boltzmann transport (12 atoms, 5 bands, 365 irreducible k-points): 9 s on 4 vCPUs (AMD EPYC).", "Together these used 15 vCPU-minutes."]}}